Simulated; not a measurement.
{"formula": "K2SbF5", "space_group": "P2_1/c", "property": "relaxed structure and formation energy", "method": {"name": "r²SCAN", "program": "dft", "known_error": "On oxides and halides in our tests, it missed measured formation enthalpies by 0.07 eV per atom and volumes by 1% on average. Its competing phases and elements may have used any of our builds. Put on one zero, their energies agreed within 0.13 meV per atom in nine of ten, but about one magnetic run in fifty ended in another state."}, "notes": ["The values with spin–orbit coupling rest on a further run, with no atom moved. All the others leave it out.", "The hull is built from a list of measured and predicted phases of these elements, in the same method. Most of those were relaxed by a learned potential and then loosely by DFT, which in a few left the potential's cell as it was.", "A label such as K1 counts that element's sites, in the structure's order.", "The formation energy is relative to bcc K, rhombohedral Sb and F₂ molecules.", "The relaxed crystal is itself among the listed phases, one from the Materials Project.", "The gap of a halide in r²SCAN is typically 25 to 35% too narrow, by our tests."], "values": {"formation_energy_eV_per_atom": -2.829, "energy_above_hull_meV_per_atom": 0, "cohesive_energy_eV_per_atom": 3.91, "band_gap_eV": 5.17, "gap_is_direct": false, "least_direct_gap_eV": 5.22, "density_g_per_cm3": 3.55, "volume_Å3_per_atom": 17.25, "magnetic_order": "none", "formation_energy_with_spin_orbit_eV_per_atom": -2.824, "band_gap_with_spin_orbit_eV": 5.14, "least_direct_gap_with_spin_orbit_eV": 5.19, "dimensions_of_bonding": 3, "is_polar": false, "nearest_neighbours_Å": {"Sb–F": 1.97, "K–F": 2.58}, "neighbours": {"K1": "11 F at 2.71 to 3.50 Å [1 more F at 3.68 Å]", "K2": "7 F (6 at 2.58 to 2.80 and 1 at 3.27 Å) [1 more F at 3.56 Å]", "Sb": "5 F at 1.97 to 2.13 Å", "F1, F2 and F3": "1 Sb at 1.97 to 2.06 Å and 3 K at 2.59 to 2.87 Å", "F4": "1 Sb at 2.11 Å and 4 K at 2.58 to 3.27 Å", "F5": "1 Sb at 2.13 Å and 4 K (3 at 2.58 to 2.80 and 1 at 3.42 Å)"}, "shortest_distances_of_other_pairs_Å": {"K–Sb": 3.74, "K–K": 3.76}, "lowest_mixture_of_other_formulas": [{"formula": "KSbF4", "space_group": "Pmmn", "share_of_atoms": 0.75, "formation_energy_eV_per_atom": -2.741, "structure_is_from": "the Materials Project"}, {"formula": "KF", "space_group": "Fm-3m", "share_of_atoms": 0.25, "formation_energy_eV_per_atom": -2.929, "structure_is_from": "the Materials Project"}], "energy_above_that_mixture_meV_per_atom": -41}, "measured": ["Measured: volume 17.16 Å³/atom (diffraction).", "Measured: volume 17.11 Å³/atom (diffraction)."], "structure": {"cell": {"a": 7.486, "b": 6.508, "c": 12.551, "beta": 115.46}, "sites": [["K", "4e", 0.0024, 0.2338, 0.3802], ["K", "4e", 0.3562, 0.7475, 0.9582], ["Sb", "4e", 0.3223, 0.2274, 0.2043], ["F", "4e", 0.0406, 0.204, 0.6141], ["F", "4e", 0.2069, 0.0205, 0.2823], ["F", "4e", 0.2429, 0.0091, 0.0725], ["F", "4e", 0.2765, 0.0522, 0.8137], ["F", "4e", 0.326, 0.0724, 0.5706]], "relaxed_in": "r²SCAN", "before_relaxation": {"source": "a calculated one from the Materials Project", "space_group": "P2_1/c", "cell": {"a": 7.488, "b": 6.478, "c": 12.548, "beta": 115.68}, "sites": [["K", "4e", 0.0036, 0.236, 0.3801], ["K", "4e", 0.3499, 0.7457, 0.956], ["Sb", "4e", 0.3238, 0.2285, 0.2041], ["F", "4e", 0.0423, 0.2002, 0.6103], ["F", "4e", 0.202, 0.0253, 0.2803], ["F", "4e", 0.2443, 0.0071, 0.0737], ["F", "4e", 0.275, 0.0463, 0.8098], ["F", "4e", 0.3329, 0.0777, 0.5701]]}}, "notes_on_the_results": {"notes": ["DFT reaches this structure both by itself and after a learned potential has taken the relaxation's first steps. No distortion of lower symmetry was looked for, except any that an order of spins or orbitals brings, so the crystal may be unstable against one.", "Another structure of this formula, a measured one (COD 1535836) in space group Cmcm, lies 1 meV per atom above the crystal, which counts as a tie, and its volume is about 2% smaller.", "No moments survive from a start with parallel spins.", "The band gap is indirect, from a point near k = (0.12, 0, 0.41) to a point near k = (0.5, 0.2, 0). The least direct gap lies at a point near k = (0.5, 0.18, −0.01). Here k is in the reciprocal axes of the conventional cell."]}, "run_times": {"relaxation_and_ground_state": ["The learned potential PET-MAD, first guess at the structure, which DFT may not use (32 atoms): 17 s on 4 vCPUs (AMD EPYC).", "r²SCAN single point, 3 runs (32 atoms): from 9 s (18 k-points, spin-polarised) to 15 s (80 k-points) on 16 vCPUs (AMD EPYC), summing to 35 s.", "r²SCAN single point (32 atoms, 12 k-points): 13 s on 4 vCPUs (AMD EPYC).", "r²SCAN relaxation, 2 runs (32 atoms): 9 s (12 k-points, 4 steps) and 19 s (18 k-points, 7 steps) on 16 vCPUs (AMD EPYC).", "r²SCAN single point with band energies, 3 runs (32 atoms, 18 k-points): from 10 s (bands at 25 k-points) to 24 s (bands at 74 k-points) on 16 vCPUs (AMD EPYC), summing to 51 s.", "r²SCAN+SOC single point with band energies (32 atoms, 12 k-points, bands at 16 k-points): 24 s on 16 vCPUs (AMD EPYC).", "Together these used 39 vCPU-minutes."]}}